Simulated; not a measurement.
{"formula": "Na2Rh2GeO6", "space_group": "C2/m", "property": "relaxed structure and formation energy", "method": {"name": "r²SCAN", "program": "dft", "known_error": "On oxides and halides in our tests, it missed measured formation enthalpies by 0.07 eV per atom and volumes by 1% on average. Its competing phases and elements may have used any of our builds. Put on one zero, their energies agreed within 0.13 meV per atom in nine of ten, but about one magnetic run in fifty ended in another state."}, "notes": ["A learned potential took the relaxation's first steps, and DFT finished it. No distortion of lower symmetry was looked for, except any that an order of spins or orbitals brings, so the crystal may be unstable against one.", "The hull is built from a list of measured and predicted phases of these elements, in the same method. Most of those were relaxed by a learned potential and then loosely by DFT, which in a few left the potential's cell as it was.", "In our tests the cohesive energies of 22 transition metals missed by 0.4 eV per atom on average, and a compound carries its elements' errors in proportion.", "A label such as O1 counts that element's sites, in the structure's order.", "The formation energy is relative to bcc Na, fcc Rh, diamond Ge and O₂ molecules.", "Our list of phases has no other structure of this formula, so none was compared.", "In our tests on compounds of Rh, Ir, Pd, Pt or Au with oxygen or a halogen, the gap in r²SCAN was typically 30 to 50% narrower than HSE06's, which may itself be too wide."], "structure": {"cell": {"a": 5.217, "b": 9.026, "c": 5.642, "beta": 109.04}, "sites": [["Na", "4g", 0, 0.1729, 0], ["Rh", "4h", 0, 0.334, 0.5], ["Ge", "2c", 0, 0, 0.5], ["O", "4i", 0.2435, 0, 0.3096], ["O", "8j", 0.225, 0.1609, 0.6901]], "relaxed_in": "r²SCAN", "before_relaxation": {"source": "a calculated one from the Alexandria database", "space_group": "C2/m", "cell": {"a": 5.308, "b": 9.166, "c": 5.74, "beta": 108.96}, "sites": [["Na", "4g", 0, 0.1729, 0], ["Rh", "4h", 0, 0.3344, 0.5], ["Ge", "2c", 0, 0, 0.5], ["O", "4i", 0.2447, 0, 0.31], ["O", "8j", 0.2255, 0.1625, 0.6886]]}}, "values": {"formation_energy_eV_per_atom": -1.505, "energy_above_hull_meV_per_atom": 0, "cohesive_energy_eV_per_atom": 4.59, "band_gap_eV": 2.18, "gap_is_direct": false, "least_direct_gap_eV": 2.29, "density_g_per_cm3": 5.56, "volume_Å3_per_atom": 11.42, "magnetic_order": "none", "dimensions_of_bonding": 3, "is_polar": false, "nearest_neighbours_Å": {"Ge–O": 1.91, "Rh–O": 2.04, "Na–O": 2.38}, "neighbours": {"Na": "6 O (2 at 2.38, 2 at 2.39 and 2 at 2.41 Å) [NaO₆ octahedron, angles 73 to 104°]", "Rh": "6 O (2 at 2.04, 2 at 2.05 and 2 at 2.06 Å) [RhO₆ octahedron, angles 79 to 99°]", "Ge": "6 O (2 at 1.91 and 4 at 1.95 Å) [GeO₆ octahedron, angles 84 to 96°]", "O1": "1 Ge at 1.91 Å, 2 Rh at 2.06 Å and 2 Na at 2.38 Å", "O2": "1 Ge at 1.95 Å, 2 Rh at 2.04 and 2.05 Å and 2 Na at 2.39 and 2.41 Å"}, "shortest_distances_of_other_pairs_Å": {"Na–Na": 2.96, "Rh–Rh": 3.0, "Rh–Ge": 3.01, "Na–Rh": 3.16, "Na–Ge": 3.22}, "lowest_mixture_of_other_formulas": [{"formula": "Na3Rh3GeO8", "space_group": "R-3m", "share_of_atoms": 0.682, "formation_energy_eV_per_atom": -1.463, "structure_is_from": "Alexandria"}, {"formula": "NaRhGeO4", "space_group": "Imma", "share_of_atoms": 0.318, "formation_energy_eV_per_atom": -1.577, "structure_is_from": "Alexandria"}], "energy_above_that_mixture_meV_per_atom": -6}, "notes_on_the_results": {"notes": ["Through its 6 O, Na shares edges with 3 Na, 4 Rh and 2 Ge, and corners with 4 Rh and 2 Ge. Through its 6 O, Rh shares edges with 4 Na, 3 Rh and 3 Ge, and corners with 4 Na. Through its 6 O, Ge shares edges with 4 Na and 6 Rh, and corners with 4 Na.", "The relaxed crystal is itself among the listed phases, one from Alexandria.", "No moments survive from a start with parallel spins.", "The band gap is indirect, from the zone-boundary point k = (0, 1, 0.5) to a point near k = (0.5, 0, −0.45). The least direct gap lies at the zone-boundary point k = (0, 1, 0.5). Here k is in the reciprocal axes of the conventional cell."]}, "run_times": {"relaxation_and_ground_state": ["The learned potential PET-MAD, first guess at the structure, which DFT may not use (11 atoms): 13 s on 4 vCPUs (Intel Xeon).", "r²SCAN single point, 2 runs (11 atoms): 10 s (84 k-points, spin-polarised) and 31 s (288 k-points) on 4 vCPUs.", "r²SCAN relaxation (11 atoms, 84 k-points, 6 steps): 18 s on 4 vCPUs (AMD EPYC).", "r²SCAN single point with band energies (11 atoms, 84 k-points, bands at 150 k-points): 6 s on 16 vCPUs (AMD EPYC).", "r²SCAN single point with band energies (11 atoms, 84 k-points, bands at 28 k-points): 11 s on 4 vCPUs (AMD EPYC).", "Together these used 7.1 vCPU-minutes."]}}